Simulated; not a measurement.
{"formula": "Hg2Sb2O7", "space_group": "Fd-3m", "property": "spin–orbit splittings at the band edges", "method": {"name": "r²SCAN with spin–orbit coupling", "program": "dft", "known_error": "In our tests on 11 semiconductors with no atom heavier than tellurium, r²SCAN's split-off energies were typically 5% under the measured ones (in Carrier and Wei, arXiv:cond-mat/0403409), while its gaps are usually too narrow, and its spin splittings have had only one test against measurement (Sakano et al., arXiv:1205.3005)."}, "notes": ["The bands, and so the gap, were made self-consistent with spin–orbit coupling, with no atom moved.", "The crystal has an inversion, which with time reversal keeps every level twofold, so no band's spins are split.", "The remaining notes are on the crystal's structure and ground state.", "With spin–orbit coupling a gap in r²SCAN is usually too narrow, so it needn't be nearer the real one than the gap without."], "structure": {"origin_choice": 2, "cell": {"a": 10.397}, "sites": [["Hg", "16c", 0, 0, 0], ["Sb", "16d", 0.5, 0.5, 0.5], ["O", "8a", 0.125, 0.125, 0.125], ["O", "48f", 0.4301, 0.125, 0.125]], "relaxed_in": "r²SCAN", "starting_structure": "a calculated one from the Materials Project"}, "values": {"r²SCAN_gap_without_the_coupling_eV": 0.53, "r²SCAN_gap_with_the_coupling_eV": 0.38, "valence_top_at": "L", "conduction_bottom_at": "Γ", "valence_spin_splitting_meV": 0, "valence_spin_splitting_coefficient_α_eV_Å": 0, "conduction_spin_splitting_meV": 0, "conduction_spin_splitting_coefficient_α_eV_Å": 0}, "ground_state": {"method": "r²SCAN", "program": "dft", "energy_above_hull_meV_per_atom": 0, "magnetic_order": "none"}, "notes_on_the_results": {"notes": ["Without the coupling, neither edge is a threefold level that lies clear of the other bands, so no split-off energy is given.", "The remaining notes are on the crystal's structure and ground state.", "At its size, the gap in r²SCAN is typically 20 to 40% too narrow, by our tests, and can be under half the real one."]}, "run_times": {"this_property": ["r²SCAN+SOC single point with band energies (22 atoms, 4×4×4 k-mesh, with a search for the band edges over many further k-points): 14 s on 16 vCPUs (AMD EPYC)."]}}